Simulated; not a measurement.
{"formula": "HgMnI3", "space_group": "P-1", "property": "effective masses", "method": {"name": "r²SCAN+U+rVV10 without spin–orbit coupling or phonons, as the bare bands' conductivity masses, averaged over each edge's carriers at 300 K", "program": "The DFT code and BoltzTraP2 26.3.1"}, "notes": ["A carrier's mass is the harmonic mean over directions.", "The distance to the next band is the least at one k-point, among the states within 0.1 eV of the edge.", "Spin–orbit coupling on its heavy atoms can change the masses markedly.", "The moments are held in their order, which a real crystal may have lost at 300 K. Another order, even of nearly the same energy, can halve or double a heavy mass.", "These masses can depend strongly on the U, and with the same U two codes differed by a quarter in one of our tests. Real carriers in such a crystal may hop as small polarons, which are left out.", "The remaining notes are on the crystal's structure and ground state.", "In our tests on five chlorides and bromides, the gap in r²SCAN with a U was up to 1.5 eV too narrow.", "r²SCAN+U+rVV10 can choose the wrong magnetic order, or give one to a crystal that really has none."], "caution": "Some of these results are doubtful; see the notes after them.", "structure": {"cell": {"a": 6.686, "b": 7.861, "c": 7.945, "alpha": 92.08, "beta": 90.79, "gamma": 114.28}, "sites": [["Hg", "2i", 0.1345, 0.4961, 0.1193], ["Mn", "2i", 0.3608, 0.0325, 0.8175], ["I", "2i", 0.1074, 0.7593, 0.6003], ["I", "2i", 0.2468, 0.0023, 0.1498], ["I", "2i", 0.4414, 0.3884, 0.7349]], "relaxed_in": "r²SCAN+U+rVV10 (U = 1.7 eV on Mn)", "starting_structure": "a calculated one from the Alexandria database"}, "values": {"electron_mass_mₑ": 3.2, "electron_masses_by_direction_mₑ": {"at 9° from [01−1]": 2.1, "at 11° from [111]": 3.3, "at 20° from [1−1−1]": 6.3}, "electron_density_of_states_mass_mₑ": 3.7, "effective_density_of_conduction_states_at_300_K_per_cm3": 1.8e+20, "distance_to_the_next_conduction_band_of_its_spin_eV": 0.03, "hole_mass_mₑ": 2.5, "hole_masses_by_direction_mₑ": {"at 11° from c": 1.3, "at 9° from the normal to the bc plane": 4.3, "at 11° from b": 6.1}, "hole_density_of_states_mass_mₑ": 3.9, "effective_density_of_valence_states_at_300_K_per_cm3": 1.9e+20, "distance_to_the_next_valence_band_of_its_spin_eV": 0.1}, "ground_state": {"method": "r²SCAN+U+rVV10", "program": "dft", "energy_above_hull_meV_per_atom": 65, "magnetic_order": "antiferromagnetic"}, "notes_on_the_results": {"notes": ["The magnetic cell is twice as large as the crystal's primitive cell. That folds the bands, so the next band can be the same one, brought from another wavevector.", "The remaining notes are on the crystal's structure and ground state.", "The crystal's relaxation moved far from the starting structure.", "The crystal's relaxation began in space group P1 with 10 atoms in the primitive cell, and ended within 0.03 Å of the higher symmetry of space group P-1."], "on_the_method": {"known_error": "We have no test on magnets or on bands as narrow as its electrons', whose masses depend strongly on the functional and the U, and whose real carriers often hop as small polarons."}}, "run_times": {"this_property": ["r²SCAN+U+rVV10 single point with band energies, 6 runs (20 atoms, 60 k-points, spin-polarised): from 98 s (bands at 1 k-point) to 15 min (bands at 320 k-points) on 16 vCPUs (Intel Xeon), summing to 47 min.", "BoltzTraP2, band interpolation and Boltzmann transport (20 atoms, 14 bands, 557 irreducible k-points): 6 s on 4 vCPUs (Intel Xeon).", "Together these used 13 vCPU-hours."]}}